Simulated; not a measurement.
{"formula": "SrSnV2O8", "space_group": "C2/c", "property": "point defect", "of": {"defect": "Sn on Sr's site"}, "method": {"name": "HSE06 supercell at one k-point, with the atoms held where r²SCAN left them after a search in PBEsol, and corrected for its size", "program": "VASP 6.6.1, with our DFT code for the band gap and the permittivities, and pydefect 0.10.1 for the correction"}, "notes": ["Charges from +2 to −2 were calculated, in a supercell of 96 atoms whose images lie 10.3 Å apart. There, at one mean-value k-point, away from Γ, VASP relaxed 19 defect structures with PBEsol, and then, with r²SCAN, the best at each charge that the defect held. A relaxation stops, often at its first step in the second functional, once it is predicted to gain under 4 meV more in the first or 8 meV in the second, and that gain is counted. One that runs out of steps may have up to 50 meV left. The size correction (after Kumagai and Oba) uses a static permittivity of 7.3 to 10.4 by axis.", "Only the nearest neighbours are listed, so longer bonds may be left out.", "In such a compound of V, HSE06's gap may be too wide as well as too narrow, and the levels' depths err with it.", "The remaining notes are on the crystal's structure and ground state.", "In our tests on thirteen oxides of pentavalent V, the gap in r²SCAN was from 13% narrower than the measured one to 30% wider, and more often wider."], "caution": "Some of these results are doubtful; see the notes after them.", "structure": {"cell": {"a": 16.718, "b": 5.669, "c": 8.583, "beta": 118.91}, "sites": [["Sr", "4e", 0, 0.6724, 0.25], ["Sn", "4c", 0.25, 0.25, 0], ["V", "8f", 0.1404, 0.2327, 0.2611], ["O", "8f", 0.0396, 0.2804, 0.087], ["O", "8f", 0.1375, 0.0408, 0.8557], ["O", "8f", 0.1589, 0.4722, 0.4033], ["O", "8f", 0.2254, 0.2254, 0.2083]], "relaxed_in": "r²SCAN", "starting_structure": "a guess, made by putting other elements into another crystal's structure, and relaxing or resizing it with learned potentials"}, "values": {"host_band_gap_eV": 4.86, "stable_charges": null, "transition_levels": [{"charges": "+2/0", "above_valence_band_eV": 2.41, "below_conduction_band_eV": 2.44}, {"charges": "0/-1", "above_valence_band_eV": null, "below_conduction_band_eV": null}]}, "ground_state": {"method": "r²SCAN", "program": "our DFT code", "energy_above_hull_meV_per_atom": 0, "magnetic_order": "none"}, "notes_on_the_results": {"notes": ["VASP then ran HSE06 on five of the defect's structures and on the perfect cell, with the atoms held. Those are the states that were stable in r²SCAN or might become so, and the hybrid hasn't tested any other charge. The valence-band top is the perfect cell's highest level, moved by r²SCAN's step from its k-point to the true top, and the gap of 4.9 eV is HSE06's by our DFT code. These values leave out spin–orbit coupling, which hardly changes the ground state's gap.", "The study in r²SCAN has these doubts. At a charge of −1, but for the move of the conduction-band bottom to HSE06's, electrons are bound hardly more deeply than in the perfect crystal, if at all, and may lie on the host. So that charge isn't counted. Whether a charge more negative than 0 is stable isn't known, since that turns on an energy that this method can't give. The hybrid ran only on its structures, so a level beside a charge of −1 isn't settled here either.", "As the Fermi level rises through the gap, the defect's charge seems to go from +2 to 0, then −1. (+2/0) lies 2.41 eV above the valence-band top and 2.44 eV below the conduction-band bottom. It takes more than one electron at once (negative U), and there the charge +1 lies 0.43 eV higher. (0/−1) isn't settled, and came out 4.23 eV above the valence-band top and 0.63 eV below the conduction-band bottom.", "Counting from the valence-band top, the study from r²SCAN's energies, in the same gap, has (+2/0) at 2.43 eV; (0/−1) at 4.34 eV; (−1/−2) at 4.76 eV. Not all of that study's levels are settled.", "At a charge of +2, it has 6 O at 2.08 to 2.15 Å, where Sr had 8 O at 2.59 to 2.87 Å (of which 2 O are now 3.60 Å away), and lies 0.3 Å off the site. At a charge of 0, it has 6 O at 2.28 to 2.75 Å, where Sr had 8 O at 2.59 to 2.87 Å (of which 2 O are now 3.05 to 3.19 Å away), and lies 0.3 Å off the site. At a charge of −1, with one unpaired electron and 91% of the atoms' spin on one V, it has 5 O at 2.14 to 2.79 Å, where Sr had 8 O at 2.59 to 2.87 Å (of which 3 O are now 2.98 to 3.28 Å away), and lies 0.4 Å off the site.", "At a charge of −1, HSE06 leaves a force of 2.1 eV/Å, net of any in the perfect cell, on an atom, so that state might gain up to some tenths of an eV by relaxing."], "on_the_method": {"known_error": "This sort of defect wasn't checked systematically, but donors' levels deeper than 0.1 eV were 0.3 eV from measured ones on average, and anion vacancies' 0.5 eV."}}, "run_times": {"this_property": ["Our DFT code, HSE06 single point with band energies (24 atoms, 16 k-points, bands at 2 k-points): 61 s on 16 vCPUs (Intel Xeon).", "Our DFT code, r²SCAN single point with band energies (24 atoms, 60 k-points, bands at 4 k-points): 9 s on 16 vCPUs (Intel Xeon).", "Our DFT code, r²SCAN DFPT Γ-point phonons, permittivity and Born charges with their ground state (24 atoms, 24 k-points, further k-points of its own for the field's response): 54 s on 16 vCPUs (Intel Xeon).", "pydefect, finite-size charge corrections, 22 runs: 2 to 3 s each on 4 vCPUs, summing to 56 s.", "Its runs, timed or not, include those on the perfect crystal, and the semilocal search for the defect's structures."]}}